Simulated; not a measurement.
{"title": "CH₃* + H* → CH₄(g), at two neighbouring rebonded atoms at a step's foot (Si–CH₃ and Si–H) on otherwise H-covered Si(001)-2×1 with rebonded SB steps", "sort": "recombinative desorption", "process": "epitaxy on Si from the vapour, or its doping, pretreatment or contamination", "equation": "CH₃* + H* → CH₄(g)", "surface": "H-covered Si(001)-2×1 with rebonded SB steps: a strip of the top layer, three dimers long, that repeats every eight surface spacings. The steps cross its dimer rows, and the lower terrace's first atoms are bonded to their edges. Each dangling bond bears H, except at the reacting site. The site is two neighbouring rebonded atoms at a step's foot (Si and Si), of which the first bears CH₃ and the second H. In the equation, * marks a group on the surface.", "series": [{"series": "recombinative desorption, as the face changes (reaction: CH₃* + H* → CH₄(g); crystal: Si; cover of the other sites: H)", "what_changes": "the face", "here": "(001)-2×1 with rebonded SB steps, at two neighbouring rebonded atoms at a step's foot (Si–CH₃ and Si–H)"}, {"series": "recombinative desorption, as the reaction changes (crystal: Si; face: (001)-2×1 with rebonded SB steps; cover of the other sites: H; site: two neighbouring rebonded atoms at a step's foot)", "what_changes": "the reaction", "here": "CH₃* + H* → CH₄(g), at two neighbouring rebonded atoms at a step's foot (Si–CH₃ and Si–H)"}, {"series": "recombinative desorption, as the cover of the other sites changes (reaction: CH₃* + H* → CH₄(g); crystal: Si; face: (001)-2×1 with rebonded SB steps; at two neighbouring rebonded atoms at a step's foot (Si–CH₃ and Si–H))", "what_changes": "the cover of the other sites", "here": "H"}, {"series": "recombinative desorption, as the site changes (reaction: CH₃* + H* → CH₄(g); crystal: Si; face: (001)-2×1 with rebonded SB steps; cover of the other sites: H)", "what_changes": "the site", "here": "at two neighbouring rebonded atoms at a step's foot (Si–CH₃ and Si–H)"}, {"series": "recombinative desorption, as the site's atoms change (reaction: CH₃* + H* → CH₄(g); crystal: Si; face: (001)-2×1 with rebonded SB steps; cover of the other sites: H; site: two neighbouring rebonded atoms at a step's foot)", "what_changes": "the site's atoms", "here": "at two neighbouring rebonded atoms at a step's foot (Si–CH₃ and Si–H)"}], "method": {"slab": "The slab has 7 atomic layers, and was built at the bulk's r²SCAN+rVV10 lattice constants. Its lowest two layers are held, as is the underside's ending of H. The top's reconstruction and cover were chosen, and weren't tested against others. For this record DFT relaxed all but the 128 held atoms of the slab's 299 (Si₂₀₄CH₉₄), in a periodic cell of 15.37 by 30.75 Å at 90° (4.73 nm²) that is 25 Å high.", "dft": "Plane-wave PAW DFT in our DFT code, with a cutoff of 510 eV (around which the plane waves fade out), the single k-point (0.25, 0.25), Gaussian smearing of 0.02 eV and a dipole correction. Each gas is one molecule in a box, at the same cutoff. Structures were converged on r²SCAN+rVV10's own forces, to 0.03 eV/Å unless a doubt says otherwise, by our optimiser, in which a learned potential only chooses the next point. Each energy is then a single point with a search for lower electronic states, magnetic ones included. The values in HSE06-D3(BJ), rev-vdW-DF2 and RPBE are such single points on r²SCAN+rVV10's structures, and not those methods' own minima or saddles. RPBE has no dispersion term, so can put a state that dispersion binds, as it does a large adsorbed molecule, far too high.", "search": "Paths were searched with the potential PET-MAD (PET-MAD-S 1.6, learned from r²SCAN without spin), with D3(BJ) added. From 1 choice of reacting atoms it relaxed 95 poses with the bonds half made, tried to climb from 1 of them to saddles, and drove the bonds from 10 other starts, and found 10 paths, repeats included. One of the lowest paths was then tried in DFT. Each saddle has a negative curvature in DFT, and was followed down on both sides. A lower path, or another reaction altogether, may exist.", "clusters": "A value “on a cluster” is the slab's in HSE06-D3(BJ), plus the named method's less HSE06-D3(BJ)'s on CH18Si9, which is cut from each structure around the reacting atoms, with H on its 14 cut bonds. A gas is its own cluster. Those runs are our DFT code's, all-electron and scalar-relativistic, with the functionals in x2c-TZVPPall with added diffuse functions, and with no counterpoise correction. CCSD(T) is on restricted Hartree–Fock orbitals, with a frozen core and frozen natural orbitals, in x2c-TZVPPall, and MP2 adds the step to x2c-QZVPPall with diffuse functions, without extrapolating. Whatever the cluster leaves out, such as most of a molecule's binding by dispersion, stays the hybrid's. As a test of the cut, the change from r²SCAN+rVV10 to HSE06-D3(BJ) in the barrier differs by 0.03 eV between cluster and slab, or 1% of that value.", "zero_point_terms": "They are harmonic, from the vibrations of 12 atoms at and around the reacting bonds, with all the others held. Each is for r²SCAN+rVV10's own states, and needn't suit a method whose value is between others."}, "known_errors": ["This sort of step missed our check against measurements. Against 6 measured barriers to the desorption of H₂ from Si, Ge and diamond, and of HCl and HBr from Ge, with zero-point terms added and the lowest of our mechanisms for each, r²SCAN+rVV10 was off by 0.33 eV on average (15% of their mean size), and too high in 4. On the same structures the error was 0.34 eV (15%) in HSE06-D3(BJ), 0.43 eV (19%) in rev-vdW-DF2, 0.49 eV (21%) in RPBE. Of 8 differences over 0.3 eV between those cases, r²SCAN+rVV10 had the right sign in 8, and was off by 0.63 eV (39%) on average. Most of the references rest on desorption peaks with an assumed prefactor, and are uncertain by about 15%. The largest misses, on diamond, are each for one mechanism. ", "In 94 random steps of this kind, a second search with two to four times the tries found a path more than 0.1 eV lower, or one with no barrier, in 6, where barriers averaged 1.0 eV. Six slower ones hadn't ended, and neither search can find a mechanism that wasn't among its routes.", "On our structures, mostly of non-metals, VASP's single points repeated 133 of r²SCAN+rVV10's barriers to 0.008 eV on average (1% of their mean size), and 159 reaction energies to 0.012 eV (1%). A finer k-mesh moved such values by under 0.01 eV on average (under 1%), and by 0.17 eV at most.", "Energies are electronic ones, extrapolated to no smearing, with no zero-point, thermal or entropy terms and no spin–orbit coupling. They hold for this slab and coverage, and the slab's size wasn't varied for this case."], "doubts": ["Some of these results are doubtful; see the notes after them."], "reacting_bonds": {"site_and_mechanism": "the two groups join and leave", "bonds_to_form": ["C296–H295"], "bonds_to_break": ["Si23–C296", "Si24–H295"]}, "outcome": "One saddle was found on the path.", "values": [{"quantity": "barrier", "definition": "The energy of the saddle less that of the surface before the step.", "eV": {"r²SCAN+rVV10": 3.08, "CCSD(T) on a cluster": 3.37, "HSE06-D3(BJ)": 3.07, "rev-vdW-DF2": 2.86, "RPBE": 2.9, "ωB97M-V on a cluster": 3.37}, "agreement": "The slab's 3 methods with dispersion span 0.22 eV, or 7% of r²SCAN+rVV10's value.", "zero_point_term_to_add_eV": {"r²SCAN+rVV10": -0.12}}, {"quantity": "reverse barrier", "definition": "The energy of the saddle less that of the path's end.", "eV": {"r²SCAN+rVV10": 1.11, "CCSD(T) on a cluster": null, "HSE06-D3(BJ)": 1.12, "rev-vdW-DF2": 0.92, "RPBE": 1.1, "ωB97M-V on a cluster": null}, "agreement": "The slab's 3 methods with dispersion span 0.20 eV, or 18% of r²SCAN+rVV10's value.", "zero_point_term_to_add_eV": {"r²SCAN+rVV10": -0.12}}, {"quantity": "reaction energy", "definition": "The energy of the products apart less that of the surface before the step. It's negative where the step releases energy. The surface after is the lowest of 3 relaxed forms.", "eV": {"r²SCAN+rVV10": 2.1, "CCSD(T) on a cluster": null, "HSE06-D3(BJ)": 2.12, "rev-vdW-DF2": 2.07, "RPBE": 1.72, "ωB97M-V on a cluster": null}, "agreement": "The slab's 3 methods with dispersion agree on the sign, and span 0.05 eV, or 2% of r²SCAN+rVV10's value. RPBE, without dispersion, has the same sign as r²SCAN+rVV10.", "zero_point_term_to_add_eV": {"r²SCAN+rVV10": 0.0}}, {"quantity": "reaction energy before anything leaves", "definition": "The energy of the path's end less that of the surface before the step.", "eV": {"r²SCAN+rVV10": 1.97, "CCSD(T) on a cluster": null, "HSE06-D3(BJ)": 1.95, "rev-vdW-DF2": 1.94, "RPBE": 1.8, "ωB97M-V on a cluster": null}, "agreement": "The slab's 3 methods with dispersion agree on the sign, and span 0.03 eV, or 2% of r²SCAN+rVV10's value. RPBE, without dispersion, has the same sign as r²SCAN+rVV10.", "zero_point_term_to_add_eV": {"r²SCAN+rVV10": 0.01}}, {"quantity": "desorption energy of what leaves", "definition": "The energy of the products apart less that of the path's end. It includes the surface's relaxation afterwards, and no barrier to it was searched for.", "eV": {"r²SCAN+rVV10": 0.13, "CCSD(T) on a cluster": null, "HSE06-D3(BJ)": 0.17, "rev-vdW-DF2": 0.13, "RPBE": -0.08, "ωB97M-V on a cluster": null}, "agreement": "The slab's 3 methods with dispersion agree on the sign, and span 0.04 eV, or 31% of r²SCAN+rVV10's value. RPBE, without dispersion, has the opposite sign to r²SCAN+rVV10.", "zero_point_term_to_add_eV": {"r²SCAN+rVV10": -0.01}}], "rate_constants": {"about": "log₁₀ of rates in s⁻¹ over one saddle at one site, by harmonic transition-state theory. Each takes its method's energies, and r²SCAN+rVV10's quantum vibrations of the atoms that the zero-point terms cover, with those under 50 cm⁻¹ raised to that. The spread is that of the methods with dispersion. It isn't the whole error, since tunnelling, other paths, anharmonic motion and the other atoms' entropy are left out. None is given where a barrier is too low for the theory, or from a molecule that the method binds by under 3kT. They haven't been checked against measurements, and aren't rates of growth or etching.", "tables": [{"of": "From the surface before the step over the saddle.", "rates": [{"celsius": 400, "log10_per_second": {"r²SCAN+rVV10": -9.2, "CCSD(T) on a cluster": -11.3, "HSE06-D3(BJ)": -9.1, "rev-vdW-DF2": -7.6, "RPBE": -7.9, "ωB97M-V on a cluster": -11.4}, "spread_in_decades": 3.8}, {"celsius": 600, "log10_per_second": {"r²SCAN+rVV10": -4.0, "CCSD(T) on a cluster": -5.7, "HSE06-D3(BJ)": -4.0, "rev-vdW-DF2": -2.8, "RPBE": -3.0, "ωB97M-V on a cluster": -5.7}, "spread_in_decades": 2.9}, {"celsius": 800, "log10_per_second": {"r²SCAN+rVV10": -0.8, "CCSD(T) on a cluster": -2.1, "HSE06-D3(BJ)": -0.7, "rev-vdW-DF2": 0.2, "RPBE": 0.0, "ωB97M-V on a cluster": -2.2}, "spread_in_decades": 2.4}, {"celsius": 1000, "log10_per_second": {"r²SCAN+rVV10": 1.5, "CCSD(T) on a cluster": 0.3, "HSE06-D3(BJ)": 1.5, "rev-vdW-DF2": 2.3, "RPBE": 2.2, "ωB97M-V on a cluster": 0.3}, "spread_in_decades": 2.0}]}]}, "notes": ["CCSD(T) on a cluster gave no energy for the path's end and the surface after the step. A closed shell or a doublet on the cluster can't stand for the slab's spin.", "ωB97M-V on a cluster gave no energy for the path's end and the surface after the step. A closed shell or a doublet on the cluster can't stand for the slab's spin."], "states": {"about": "All of these are r²SCAN+rVV10's, unless a key names another method. An atom's number is its place in the cell, and a bonded neighbour is any atom within about 1.3 times the sum of the covalent radii, which at a saddle can be a mere contact. Energies count from the surface before the step, with any arriving gas far away. An imaginary wavenumber is from DFT's curvature along a direction that the optimiser's model gave, so its size is a lower limit. Stiff vibrations are the harmonic ones above 1300 cm⁻¹, of the atoms around the reacting bonds alone. Bader's charges are left out where their basins were doubtful, and on a slab with covalent bonds between like atoms, where their signs can mislead. Löwdin's are on another scale, and are too positive by the electrons that their orbitals miss, as their mean shows. Atoms' moments are Hirshfeld's. A slab's gap and edges are those of the whole thin slab at its k-points, surface states and underside included, so they aren't the material's own. Those points omit Γ, so they can overstate even the slab's gap, and serve only to compare states. Where a molecule has no bound empty level, its LUMO is a state of its box. The dipole is the whole cell's, and is positive where its positive end is on top.", "in_order": [{"state": "the surface before the step", "is": "a minimum", "energy_eV": 0.0, "lengths_Å": {"C296–H295": 3.79, "Si23–C296": 1.88, "Si24–H295": 1.49}, "stiff_vibrations_per_cm": [1446, 1447, 2149, 3020, 3102, 3107], "bonded_neighbours_Å": {"Si23": "C296 1.88, Si55 2.39, Si54 2.40, Si27 2.51", "Si24": "H295 1.49, Si55 2.39, Si56 2.40, Si28 2.51", "H295": "Si24 1.49", "C296": "H299 1.09, H298 1.09, H297 1.09, Si23 1.88"}, "loewdin_charges_e": {"Si23": 0.39, "Si24": 0.16, "H295": -0.05, "C296": -0.73, "mean of all atoms": 0.04}, "gap_eV": {"r²SCAN+rVV10": 1.42, "HSE06-D3(BJ)": 1.85}, "band_edges_from_the_vacuum_eV": {"r²SCAN+rVV10": {"highest_filled": -5.25, "lowest_empty": -3.83}, "HSE06-D3(BJ)": {"highest_filled": -5.48, "lowest_empty": -3.63}}, "dipole_e_Å": 0.58}, {"state": "the path's start", "is": "a minimum", "energy_eV": 0.0, "lengths_Å": {"C296–H295": 3.8, "Si23–C296": 1.88, "Si24–H295": 1.49}}, {"state": "the saddle", "is": "a saddle", "energy_eV": 3.08, "lengths_Å": {"C296–H295": 1.33, "Si23–C296": 2.16, "Si24–H295": 2.01}, "angles_deg": {"Si23–C296–H295": 78, "Si24–H295–C296": 176}, "imaginary_wavenumber_per_cm": 1124, "stiff_vibrations_per_cm": [1397, 1431, 1466, 2758, 3041, 3129], "bonded_neighbours_Å": {"Si23": "C296 2.16, Si55 2.36, Si54 2.44, Si27 2.50", "Si24": "Si55 2.38, Si56 2.46, Si28 2.54", "H295": "C296 1.33", "C296": "H299 1.09, H298 1.09, H297 1.12, H295 1.33, Si23 2.16"}, "loewdin_charges_e": {"Si23": 0.32, "Si24": -0.16, "H295": 0.17, "C296": -0.69, "mean of all atoms": 0.04}, "gap_eV": {"r²SCAN+rVV10": 1.27, "HSE06-D3(BJ)": 1.66}, "dipole_e_Å": 0.7}, {"state": "the path's end", "is": "a minimum", "energy_eV": 1.97, "lengths_Å": {"C296–H295": 1.09, "Si23–C296": 4.1, "Si24–H295": 3.45}, "bonded_neighbours_Å": {"Si23": "Si55 2.38, Si54 2.38, Si27 2.50", "Si24": "Si55 2.38, Si56 2.38, Si28 2.50", "H295": "C296 1.09", "C296": "H299 1.09, H298 1.09, H297 1.09, H295 1.09"}, "loewdin_charges_e": {"Si23": 0.04, "Si24": 0.03, "H295": 0.18, "C296": -0.64, "mean of all atoms": 0.04}, "moments_muB": {"cell": 0.0, "Si24": -0.58, "Si23": 0.58}, "gap_eV": {"r²SCAN+rVV10": 1.2, "HSE06-D3(BJ)": 1.56}, "dipole_e_Å": 0.48}, {"state": "the surface after the step", "is": "a minimum", "bonded_neighbours_Å": {"Si23": "Si55 2.37, Si54 2.38, Si27 2.50", "Si24": "Si55 2.37, Si56 2.38, Si28 2.50"}, "loewdin_charges_e": {"Si23": 0.04, "Si24": 0.04, "mean of all atoms": 0.04}, "moments_muB": {"cell": 0.0, "Si24": 0.59, "Si23": -0.59}, "gap_eV": {"r²SCAN+rVV10": 1.2, "HSE06-D3(BJ)": 1.56}, "band_edges_from_the_vacuum_eV": {"r²SCAN+rVV10": {"highest_filled": -5.09, "lowest_empty": -3.89}, "HSE06-D3(BJ)": {"highest_filled": -5.27, "lowest_empty": -3.71}}, "dipole_e_Å": 0.45}, {"state": "the leaving gas", "is": "a molecule of CH₄", "lengths_Å": {"C296–H295": 1.09}, "bonded_neighbours_Å": {"H295": "C296 1.09", "C296": "H298 1.09, H297 1.09, H295 1.09, H299 1.09"}, "loewdin_charges_e": {"H295": 0.21, "C296": -0.65, "mean of all atoms": 0.04}, "homo_lumo_gap_eV": {"r²SCAN+rVV10": 9.73, "HSE06-D3(BJ)": 10.18}}]}, "structures": {"about": "Positions in Å of the reacting groups and the atoms that hold them, with the vacuum along +z. The slab is periodic in its plane, so two bonded atoms may be printed a cell apart. The minima and saddles are r²SCAN+rVV10's.", "the path's start": "Si23 7.71 10.62 13.77; Si24 11.50 10.63 13.73; Si27 7.75 13.12 13.57; Si28 11.47 13.13 13.57; Si54 5.78 9.88 12.56; Si55 9.60 9.85 12.53; Si56 13.45 9.88 12.56; H295 11.49 10.14 15.14; C296 7.72 9.99 15.55; H297 6.85 10.37 16.10; H298 7.69 8.90 15.57; H299 8.62 10.32 16.07", "the saddle": "Si23 7.89 10.67 13.58; Si24 11.35 10.59 13.93; Si27 7.77 13.16 13.54; Si28 11.45 13.10 13.57; Si54 5.80 9.86 12.63; Si55 9.73 9.86 12.34; Si56 13.35 9.88 12.66; H295 9.67 10.28 14.97; C296 8.50 10.09 15.57; H297 7.38 10.13 15.56; H298 8.70 9.05 15.83; H299 8.72 10.77 16.39", "the path's end": "Si23 7.70 10.65 13.69; Si24 11.52 10.65 13.69; Si27 7.75 13.15 13.56; Si28 11.47 13.15 13.56; Si54 5.76 9.87 12.55; Si55 9.61 9.83 12.54; Si56 13.46 9.87 12.55; H295 10.15 12.24 16.44; C296 9.39 12.00 17.18; H297 8.41 12.22 16.78; H298 9.46 10.94 17.42; H299 9.57 12.59 18.08"}, "notes_on_the_results": {"doubts": ["A further relaxation, which began with an unpaired electron on each lone dangling bond, lowered the path's end by 0.30 eV in r²SCAN+rVV10, and the values use that form. The way to it wasn't calculated, and any other state with two such bonds may be too high by about as much."]}, "run_times": ["relaxations with the learned potential PET-MAD and D3(BJ) (299 atoms): 65 s on 8 vCPUs (AMD EPYC).", "search for the step's paths with the learned potential PET-MAD and D3(BJ) (299 atoms): 5,973 s on 16 vCPUs (AMD EPYC).", "r²SCAN+rVV10 relaxation in our DFT code, with the learned potential PET-MAD choosing the steps, 9 runs (294 to 301 atoms): 149 to 2,582 s each on 16 vCPUs (AMD EPYC, Intel Xeon).", "a run of our DFT code that needed more memory, 14 runs (294 to 299 atoms): 204 to 824 s each on 16 vCPUs (AMD EPYC, Intel Xeon).", "r²SCAN+rVV10 single point in our DFT code, with a search for lower electronic states, 12 runs (294 to 299 atoms): 227 to 1,324 s each on 32 vCPUs (AMD EPYC, Intel Xeon).", "r²SCAN+rVV10 search for saddles and their ends in our DFT code, with the learned potential PET-MAD choosing the steps (299 atoms): 4,623 s on 16 vCPUs (AMD EPYC).", "r²SCAN+rVV10 relaxation of a molecule in our DFT code, with the learned potential PET-MAD choosing the steps (5 atoms): 25 s on 8 vCPUs (Intel Xeon).", "r²SCAN+rVV10 single point of a molecule in our DFT code, with a search for lower electronic states (5 atoms): 26 s on 8 vCPUs (Intel Xeon).", "rev-vdW-DF2 single point of a molecule in our DFT code, with a search for lower electronic states (5 atoms): 19 s on 8 vCPUs (Intel Xeon).", "RPBE single point of a molecule in our DFT code, with a search for lower electronic states (5 atoms): 8 s on 8 vCPUs (Intel Xeon).", "HSE06-D3(BJ) single point of a molecule in our DFT code, with a search for lower electronic states (5 atoms): 13 s on 8 vCPUs (Intel Xeon).", "rev-vdW-DF2 single point in our DFT code, with a search for lower electronic states (299 atoms): 234 s on 32 vCPUs (AMD EPYC).", "RPBE single point in our DFT code, with a search for lower electronic states (299 atoms): 380 s on 16 vCPUs (AMD EPYC).", "HSE06-D3(BJ) single point in our DFT code, with a search for lower electronic states (299 atoms): 52 s on one H200.", "rev-vdW-DF2 single points on 3 structures in our DFT code, with a search for lower electronic states (299 atoms): 856 s on 32 vCPUs (Intel Xeon).", "RPBE single points on 3 structures in our DFT code, with a search for lower electronic states (299 atoms): 1,106 s on 16 vCPUs (AMD EPYC).", "HSE06-D3(BJ) single points on 3 structures in our DFT code, with a search for lower electronic states (299 atoms): 6,211 s on 32 vCPUs (Intel Xeon).", "r²SCAN+rVV10 force constants by finite differences in our DFT code, 4 runs (294 to 299 atoms): 3,613 to 9,475 s each on 16 vCPUs (AMD EPYC).", "r²SCAN+rVV10 force constants by finite differences in our DFT code (5 atoms): 134 s on 8 vCPUs (Intel Xeon).", "single points of a molecule or a capped cluster in HSE06-D3(BJ), ωB97M-V, r²SCAN+rVV10, in a triple-zeta basis, in our DFT code, 3 runs (5 to 28 atoms): 5 to 57 s each on 8 vCPUs (AMD EPYC).", "CCSD(T) of a molecule or a capped cluster in a triple-zeta basis, with MP2 in a quadruple-zeta one, in our DFT code, 2 runs (28 atoms): 198 to 400 s each on 32 vCPUs (AMD EPYC, Intel Xeon).", "CCSD(T) of a molecule or a capped cluster in a triple-zeta basis, with MP2 in a quadruple-zeta one, in our DFT code (5 atoms): 8 s on 8 vCPUs (AMD EPYC)."]}